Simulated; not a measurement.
{"formula": "PaP2O6F2", "space_group": "P-3m1", "property": "Bader charges", "method": {"name": "r²SCAN+rVV10, with Bader's analysis of the density", "program": "our DFT code", "known_error": "In our tests on over 100 crystals, our DFT code's and VASP's mean charges of an element differed by 0.01 e in the median, and by about 0.3 e at most, in perchlorates, where our DFT code's match a calculation with all the electrons."}, "notes": ["A Bader charge is not an oxidation state: in a salt it's usually smaller, and in an alloy it also counts how the atoms share the space.", "Our own script averages the atoms' charges, and gives any maximum of the density on a bond between two like atoms of a non-metal or metalloid to those atoms.", "The values leave out spin–orbit coupling.", "The remaining notes are on the crystal's structure and ground state.", "Few compounds of Pa have been made, so a missing competing phase is likelier than usual.", "A partly filled 5f shell has several states in r²SCAN, and a calculation can end in one that is up to 0.1 eV per atom above the lowest, with another gap and another ranking of the magnetic orders.", "r²SCAN puts the filled 5f levels of protactinium too high and the empty ones too low, so the real gap may be much wider than r²SCAN's, as it was by 1.5 to 2 eV in our tests of three dioxides.", "With spin–orbit coupling a gap in r²SCAN+rVV10 is usually too narrow, so it needn't be nearer the real one than the gap without.", "r²SCAN+rVV10 can choose the wrong magnetic order, or give one to a crystal that really has none."], "caution": "The crystal's structure or ground state is in some doubt; see the notes after the results.", "structure": {"cell": {"a": 5.823, "c": 5.169}, "sites": [["Pa", "1a", 0, 0, 0], ["P", "2d", "1/3", "2/3", 0.3136], ["O", "6i", 0.1886, 0.8114, 0.2369], ["F", "2d", "1/3", "2/3", 0.6146]], "relaxed_in": "r²SCAN+rVV10", "starting_structure": "a calculated one, made by putting other elements into a structure from the Materials Project or the Crystallography Open Database and relaxing it with the learned potential PET-OMat"}, "values": {"mean_charges_e": {"Pa": 2.9, "P": 3.92, "O": -1.51, "F": -0.84}, "mean_basin_volumes_Å3": {"Pa": 18.2, "P": 2.8, "O": 16.5, "F": 14.4}}, "ground_state": {"method": "r²SCAN+rVV10", "program": "our DFT code", "energy_above_hull_meV_per_atom": 12, "magnetic_order": "ferromagnetic", "kind_of_order_is_decided_in_this_method": false}, "notes_on_the_results": {"notes": ["The remaining notes are on the crystal's structure and ground state.", "The crystal's relaxation moved far from the starting structure.", "The ground state's moments on protactinium are the spins alone, without the orbital moments that spin–orbit coupling brings. The real moments on protactinium, and their order, may be quite different, or they may vanish.", "The magnetic order is undecided, since the lowest states are too close to rank with confidence.", "The gap depends on the order: in r²SCAN+rVV10 and on the same k-points, another state, with opposed spins and no net moment, has a gap that is 0.09 eV wider."]}, "run_times": {"this_property": ["Our DFT code, r²SCAN+rVV10 single point with Bader charges (11 atoms, 384 k-points, spin-polarised): 21 s on 16 vCPUs (Intel Xeon)."]}}